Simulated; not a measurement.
{"formula": "K2CeTeO6", "space_group": "Fm-3m", "property": "band gap under pressure", "method": {"name": "r²SCAN, from cells of slightly less and more volume with the shape and atoms relaxed, at 0 K", "program": "dft", "known_error": "In our tests of r²SCAN on nine mostly stiff crystals without moments, the gap's dE/d ln V was on average 1.0 eV from the measured one and its dE/dP 7 meV per GPa, though a soft crystal's error per GPa can be many times that."}, "notes": ["The slopes leave out spin–orbit coupling, which can change them.", "The remaining notes are on the crystal's structure and ground state.", "The gap in r²SCAN is typically 20 to 30% too narrow, by our tests."], "structure": {"cell": {"a": 8.327}, "sites": [["K", "8c", 0.25, 0.25, 0.25], ["Ce", "4a", 0, 0, 0], ["Te", "4b", 0.5, 0.5, 0.5], ["O", "24e", 0.2679, 0, 0]], "relaxed_in": "r²SCAN", "starting_structure": "a calculated one from the Alexandria database"}, "values": {"gap_slope_with_pressure_meV_per_GPa": 43.5, "gap_slope_with_log_volume_eV": -6.04, "least_direct_gap_slope_with_log_volume_eV": -6.04, "hydrostatic_bulk_modulus_GPa": 139}, "ground_state": {"method": "r²SCAN", "program": "dft", "energy_above_hull_meV_per_atom": 0, "band_gap_eV": 1.93, "band_gap_with_spin_orbit_eV": 1.85, "magnetic_order": "none"}, "notes_on_the_results": {"notes": ["With 2% less and more volume (steps of 0.02 in ln V), and the shape and atoms relaxed, the pressure changes by +2.91 and −2.65 GPa, which is a bulk modulus of 139 GPa.", "The r²SCAN gap changes by +124 meV when squeezed and by −118 meV when stretched, so dE/d ln V is −6.04 eV and dE/dP is 43.5 meV per GPa.", "The gap stays direct, so the least direct gap has nearly the same slope."]}, "run_times": {"this_property": ["r²SCAN relaxation in a fixed cell, 3 runs (10 atoms, 7×7×7 k-mesh): from 15 s (1 step) to 24 s (3 steps) on 4 vCPUs (Intel Xeon), summing to 62 s.", "r²SCAN single point with band energies, 3 runs (10 atoms, 4×4×4 k-mesh, bands at 22 k-points): 10 to 11 s each on 4 vCPUs (Intel Xeon), summing to 32 s.", "Together these used 6.3 vCPU-minutes."]}}